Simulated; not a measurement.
{"material": "amorphous Si₆₄C₁₇N₁₁O₈ at 2.235 g/cm³", "family": "covalent amorphous films", "design": {"base": "Si", "second": "C", "second_percent": 17, "third": "N", "third_percent": 11, "fourth": "O", "fourth_percent": 8, "packing": 88}, "nominal_atomic_percent": {"C": 17.0, "N": 11.0, "O": 8.0, "Si": 64.0}, "method": "One cell of this glass, which learned potentials quenched from the melt and DFT then relaxed. One cell's values scatter about the glass's. Springs hindered gas molecules from forming while it was hot, and O from bonding to C or H. The density is an input. So fast a quench leaves far more dangling bonds than a real film has, and the composition may really crystallise or unmix. VASP then calculated the cells in r²SCAN+rVV10 at one k-point, without spin. A cell counts as relaxed if no force is over 0.15 eV/Å. A learned potential proposes how the ions follow a strain or a field, and directions in which it slides are pinned. That can leave one cell's modulus a fifth too high. The moduli are Voigt's averages, an upper bound. Neighbours are counted within 0.4 Å of the sum of their covalent radii but not across four-membered rings, and their means are over the atoms other than hydrogen. The mean bond length averages each kind of bond's median, and leaves out bonds to hydrogen. The formation energy is from the elements' crystals and molecules, whose runs had their own cutoff and k-meshes, with no correction. The electrons' responses are plain r²SCAN's. The spectrum is of independent electrons on a finer mesh, with the empty bands raised by HSE06's shift. The index is at 633 nm, from ε∞ in a finite field, with that spectrum's dispersion. A defect's absorption can pull a cell's index below √ε∞.", "check_against_measurements": {"summary": "Against measurements on deposited films, at their measured densities, this method's mean error, and its root-mean-square error in a change, were: Young's modulus 15% high and 31% (9 cases, and 4 with no value); index 31% high and 76% (10 cases, and 7 with no value); dielectric constant κ 4% low and 23% (13 cases, and 1 with no value). Over amorphous materials of all sorts, they were 1% high and 2% for 50 bond lengths, and 1% high and 13% for 53 coordination numbers. The index did no better than predicting no change. No formation energy or thermal conductivity was compared.", "properties": {"Young's modulus": {"bar": "missed, with an error in a change of 31%, against a bar of 22% and 143% for predicting no change", "least_change_taken_as_resolved": "37%"}, "dielectric constant κ": {"bar": "missed, with an error in a change of 23%, against a bar of 15% and 40% for predicting no change", "least_change_taken_as_resolved": "27%"}, "mean bond length": {"bar": "missed, with an error in a change of 2.7% among films, against a bar of 2% and 22% for predicting no change", "least_change_taken_as_resolved": "4%"}, "mean coordination number": {"bar": "missed, with an error in a change of 13% (15% among films), against a bar of 10% and 69% for predicting no change", "least_change_taken_as_resolved": "17%"}}, "failed": {"refractive index": "an error in a change of 76%, against a bar of 3.5% and 18% for predicting no change"}}, "atoms_in_the_cell": {"C": 17, "N": 12, "O": 8, "Si": 65}, "density_g_per_cm3": 2.235, "youngs_modulus_gpa": 132.416, "mean_coordination": 3.569, "mean_bond_length_angstrom": 2.033, "formation_energy_ev_per_atom": -0.332, "pressure_gpa": -5.193, "static_dielectric_constant": 11.68, "refractive_index": 2.998, "bulk_modulus_gpa": 70.196, "shear_modulus_gpa": 55.843, "electronic_dielectric_constant": 8.591, "hse06_gap_between_levels_at_gamma_ev": 0.92, "failures": [], "structure_from_the_learned_potential": {"cubic_cell_side_angstrom": 12.0, "positions_angstrom": {"C": [[1.832, 5.525, 2.265], [6.609, 7.941, 0.683], [4.064, 7.888, 8.219], [4.264, 5.055, 9.587], [4.121, 8.042, 11.069], [3.863, 7.958, 2.204], [9.055, 7.788, 11.543], [5.149, 10.549, 0.553], [5.672, 10.361, 9.424], [5.743, 2.764, 0.465], [6.742, 5.278, 2.162], [4.313, 5.25, 3.855], [3.977, 7.99, 5.267], [7.148, 5.203, 11.205], [1.301, 8.693, 9.501], [7.563, 5.392, 8.185], [4.824, 10.421, 3.816]], "N": [[4.316, 5.44, 0.607], [5.653, 3.033, 3.527], [1.807, 6.755, 11.387], [11.195, 6.475, 9.845], [7.306, 4.911, 5.112], [11.533, 6.99, 1.37], [1.671, 5.86, 8.679], [8.59, 2.697, 11.761], [6.562, 7.967, 3.586], [8.932, 7.108, 2.327], [6.607, 2.95, 9.665], [6.73, 7.647, 9.717]], "O": [[5.55, 0.685, 2.363], [0.541, 4.523, 0.271], [5.526, 6.19, 6.611], [7.864, 1.984, 2.268], [5.831, 3.587, 7.145], [9.723, 5.183, 0.486], [6.921, 0.496, 11.072], [3.172, 5.565, 6.648]], "Si": [[7.323, 7.053, 11.245], [4.817, 11.054, 5.727], [5.208, 8.479, 9.594], [7.168, 7.009, 2.213], [3.663, 6.0, 2.196], [1.042, 3.837, 1.747], [2.306, 8.574, 11.123], [1.019, 4.216, 8.468], [1.813, 0.675, 3.301], [9.967, 7.776, 9.897], [6.19, 4.7, 3.734], [7.969, 9.248, 0.343], [5.986, 4.678, 0.659], [6.581, 4.974, 6.684], [11.606, 9.525, 9.945], [9.642, 7.312, 3.919], [1.244, 5.906, 4.069], [9.189, 2.025, 1.285], [11.048, 2.77, 2.676], [8.195, 10.423, 2.397], [3.219, 3.304, 9.727], [2.975, 9.513, 5.919], [6.4, 4.695, 9.601], [3.614, 1.004, 6.282], [10.711, 4.777, 9.443], [7.672, 0.822, 7.175], [2.132, 8.935, 2.452], [10.057, 11.742, 1.506], [6.529, 10.776, 7.665], [2.709, 9.279, 8.281], [3.7, 11.581, 11.809], [3.988, 1.372, 8.496], [3.312, 6.232, 5.121], [9.207, 4.621, 7.608], [0.858, 6.896, 9.721], [9.343, 2.327, 6.768], [4.885, 8.622, 0.678], [0.866, 6.075, 0.765], [3.925, 11.153, 9.444], [5.804, 11.085, 2.301], [3.975, 2.117, 11.905], [9.862, 6.772, 0.922], [7.916, 8.843, 4.359], [2.765, 2.315, 1.876], [3.725, 6.166, 11.155], [7.302, 8.817, 6.714], [3.356, 6.08, 8.212], [10.521, 3.351, 4.938], [9.081, 5.221, 5.241], [11.51, 0.541, 3.158], [8.925, 4.358, 11.319], [2.262, 2.315, 5.005], [7.955, 7.262, 8.48], [11.51, 10.529, 11.974], [2.886, 10.636, 3.844], [6.986, 2.154, 11.192], [5.158, 7.792, 6.669], [0.682, 3.972, 5.792], [3.946, 3.386, 3.649], [6.498, 10.866, 11.139], [6.142, 2.251, 8.12], [1.76, 10.327, 0.562], [11.938, 7.592, 3.045], [4.889, 8.52, 3.721], [6.238, 2.134, 2.192]]}}, "structure_relaxed_by_dft": {"cubic_cell_side_angstrom": 12.0, "positions_angstrom": {"C": [[1.843, 5.512, 2.26], [6.601, 7.949, 0.673], [4.068, 7.9, 8.21], [4.29, 5.055, 9.579], [4.121, 8.044, 11.048], [3.854, 7.958, 2.19], [9.05, 7.799, 11.534], [5.144, 10.551, 0.545], [5.679, 10.379, 9.413], [5.759, 2.766, 0.477], [6.727, 5.291, 2.174], [4.306, 5.229, 3.872], [3.975, 7.975, 5.256], [7.15, 5.207, 11.213], [1.3, 8.687, 9.484], [7.549, 5.404, 8.203], [4.825, 10.421, 3.81]], "N": [[4.325, 5.439, 0.597], [5.676, 3.022, 3.554], [1.809, 6.757, 11.384], [11.192, 6.477, 9.824], [7.297, 4.958, 5.125], [11.533, 6.982, 1.358], [1.691, 5.858, 8.688], [8.608, 2.694, 11.771], [6.563, 7.986, 3.561], [8.927, 7.12, 2.307], [6.625, 2.958, 9.686], [6.734, 7.662, 9.71]], "O": [[5.54, 0.694, 2.365], [0.546, 4.505, 0.265], [5.48, 6.154, 6.65], [7.872, 1.961, 2.269], [5.868, 3.543, 7.141], [9.72, 5.196, 0.476], [6.925, 0.499, 11.087], [3.127, 5.574, 6.643]], "Si": [[7.315, 7.052, 11.242], [4.844, 11.038, 5.724], [5.216, 8.49, 9.579], [7.163, 7.017, 2.198], [3.677, 5.99, 2.19], [1.029, 3.817, 1.749], [2.311, 8.564, 11.101], [1.026, 4.23, 8.481], [1.731, 0.667, 3.277], [9.971, 7.788, 9.891], [6.187, 4.703, 3.748], [7.963, 9.251, 0.346], [5.992, 4.679, 0.661], [6.579, 4.973, 6.704], [11.603, 9.549, 9.94], [9.64, 7.345, 3.889], [1.241, 5.884, 4.076], [9.202, 1.999, 1.288], [11.067, 2.697, 2.704], [8.181, 10.471, 2.394], [3.255, 3.297, 9.726], [2.985, 9.523, 5.908], [6.379, 4.708, 9.616], [3.625, 1.014, 6.257], [10.692, 4.791, 9.429], [7.78, 0.794, 7.304], [2.136, 8.942, 2.439], [10.104, 11.743, 1.586], [6.516, 10.774, 7.615], [2.701, 9.278, 8.273], [3.699, 11.607, 11.826], [4.033, 1.382, 8.471], [3.299, 6.225, 5.114], [9.182, 4.625, 7.592], [0.862, 6.894, 9.72], [9.281, 2.36, 6.677], [4.874, 8.619, 0.667], [0.875, 6.063, 0.756], [3.922, 11.174, 9.434], [5.8, 11.099, 2.293], [3.982, 2.141, 11.934], [9.858, 6.784, 0.905], [7.909, 8.881, 4.322], [2.771, 2.301, 1.904], [3.744, 6.167, 11.145], [7.281, 8.792, 6.684], [3.382, 6.08, 8.204], [10.493, 3.389, 4.878], [9.081, 5.272, 5.235], [11.408, 0.453, 3.452], [8.918, 4.361, 11.318], [2.212, 2.267, 5.003], [7.943, 7.28, 8.468], [11.508, 10.525, 11.976], [2.864, 10.657, 3.836], [6.998, 2.158, 11.208], [5.146, 7.77, 6.66], [0.669, 3.961, 5.773], [3.96, 3.359, 3.667], [6.509, 10.869, 11.14], [6.212, 2.241, 8.154], [1.766, 10.32, 0.531], [11.969, 7.557, 3.019], [4.883, 8.514, 3.714], [6.247, 2.138, 2.202]]}}, "run_times": ["melt and quenches on learned NEPs in LAMMPS, and an anneal on PET-MAD-S 1.6, 6 runs (98 to 102 atoms): 3,276 to 4,859 s each on 4 vCPUs (AMD EPYC).", "r²SCAN+rVV10 relaxation in VASP, 6 runs (98 to 102 atoms): 508 to 2,044 s each on 16 vCPUs (AMD EPYC, Intel Xeon).", "r²SCAN response to a field in VASP, 3 runs (98 to 102 atoms): 1,955 to 2,944 s each on 16 vCPUs (AMD EPYC).", "r²SCAN response to a field in VASP (again, by damped steps, as the Born charges had missed their sum rule), 2 runs (98 atoms): 3,477 to 3,913 s each on 16 vCPUs (AMD EPYC, Intel Xeon).", "r²SCAN+rVV10 force constants in VASP, 3 runs (98 to 102 atoms): 808 to 953 s each on 16 vCPUs (AMD EPYC).", "r²SCAN+rVV10 elastic constants in VASP, 6 runs (98 to 102 atoms): 872 to 1,502 s each on 16 vCPUs (AMD EPYC, Intel Xeon).", "HSE06 levels in VASP, 4 runs (98 to 102 atoms): 105 to 162 s each on 16 vCPUs (AMD EPYC, Intel Xeon).", "r²SCAN optical spectrum in VASP, 4 runs (98 to 102 atoms): 547 to 1,128 s each on 16 vCPUs (AMD EPYC).", "r²SCAN response to a field in VASP, with no result: 60 s on 16 vCPUs (Intel Xeon)."]}